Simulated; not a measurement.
{"formula": "Pd9Sb2Te", "space_group": "P4/mmm", "property": "relaxed structure and formation energy", "method": {"name": "r²SCAN", "program": "dft", "known_error": "On compounds other than oxides and halides in our tests, it missed measured formation enthalpies by 0.06 eV per atom and volumes by 1.6% on average. Its competing phases and elements may have used any of our builds. Put on one zero, their energies agreed within 0.13 meV per atom in nine of ten, but about one magnetic run in fifty ended in another state."}, "notes": ["A learned potential took the relaxation's first steps, and DFT finished it. No distortion of lower symmetry was looked for, except any that an order of spins or orbitals brings, so the crystal may be unstable against one.", "The values with spin–orbit coupling rest on a further run, with no atom moved. All the others leave it out.", "The hull is built from a list of measured and predicted phases of these elements, in the same method. Most of those were relaxed by a learned potential and then loosely by DFT, which in a few left the potential's cell as it was.", "In our tests the cohesive energies of 22 transition metals missed by 0.4 eV per atom on average, and a compound carries its elements' errors in proportion.", "The states at the Fermi level are averaged over about 0.1 eV.", "A label such as Pd1 counts that element's sites, in the structure's order.", "The formation energy is relative to fcc Pd (ferromagnetic in r²SCAN, unlike the real metal; the moments lower that metal by about 10 meV per Pd atom), rhombohedral Sb and trigonal Te.", "Our list of phases has no other structure of this formula, so none was compared."], "structure": {"cell": {"a": 4.022, "c": 12.254}, "sites": [["Pd", "1a", 0, 0, 0], ["Pd", "2e", 0, 0.5, 0.5], ["Pd", "2g", 0, 0, 0.3392], ["Pd", "4i", 0, 0.5, 0.1759], ["Sb", "2h", 0.5, 0.5, 0.3313], ["Te", "1c", 0.5, 0.5, 0]], "relaxed_in": "r²SCAN", "before_relaxation": {"source": "a calculated one from the Alexandria database", "space_group": "P4/mmm", "cell": {"a": 4.057, "c": 12.313}, "sites": [["Pd", "1a", 0, 0, 0], ["Pd", "2e", 0, 0.5, 0.5], ["Pd", "2g", 0, 0, 0.3375], ["Pd", "4i", 0, 0.5, 0.1736], ["Sb", "2h", 0.5, 0.5, 0.3321], ["Te", "1c", 0.5, 0.5, 0]]}}, "values": {"formation_energy_eV_per_atom": -0.289, "energy_above_hull_meV_per_atom": 90, "cohesive_energy_eV_per_atom": 3.98, "band_gap_eV": 0.0, "states_at_fermi_level_per_eV_per_atom": 0.71, "unenhanced_sommerfeld_coefficient_mJ_per_K2_per_mol_of_atoms": 1.66, "density_g_per_cm3": 11.13, "volume_Å3_per_atom": 16.52, "magnetic_order": "none", "formation_energy_with_spin_orbit_eV_per_atom": -0.28, "band_gap_with_spin_orbit_eV": 0.0, "states_at_fermi_level_with_spin_orbit_per_eV_per_atom": 0.72, "dimensions_of_bonding": 3, "is_polar": false, "nearest_neighbours_Å": {"Pd–Sb": 2.77, "Pd–Pd": 2.81, "Pd–Te": 2.84}, "neighbours": {"Pd1": "4 Te at 2.84 Å and 8 Pd at 2.95 Å", "Pd2": "8 Pd (4 at 2.81 and 4 at 2.84 Å) and 4 Sb at 2.88 Å [cuboctahedron]", "Pd3": "8 Pd (4 at 2.81 and 4 at 2.84 Å) and 4 Sb at 2.85 Å [cuboctahedron]", "Pd4": "2 Sb at 2.77 Å, 8 Pd (6 at 2.84 and 2 at 2.95 Å) and 2 Te at 2.95 Å", "Sb": "12 Pd (4 at 2.77, 4 at 2.85 and 4 at 2.88 Å) [cuboctahedron]", "Te": "12 Pd (4 at 2.84 and 8 at 2.95 Å) [TePd₁₂ cuboctahedron]"}, "lowest_mixture_of_other_formulas": [{"formula": "Pd5Sb", "space_group": "C2/m", "share_of_atoms": 0.417, "formation_energy_eV_per_atom": -0.315, "structure_is_by_analogy": true}, {"formula": "Pd20Sb7", "space_group": "R-3", "share_of_atoms": 0.375, "formation_energy_eV_per_atom": -0.439, "structure_is_from": "the Materials Project"}, {"formula": "Pd3Te2", "space_group": "R32", "share_of_atoms": 0.208, "formation_energy_eV_per_atom": -0.398, "structure_is_from": "OQMD"}], "energy_above_that_mixture_meV_per_atom": 90}, "notes_on_the_results": {"notes": ["Through its 4 Te, Pd1 shares edges with 12 Pd, and corners with 20 Pd (Pd–Te–Pd 119 to 180°). Through its 2 Te, Pd4 shares edges with 3 Pd, and corners with 16 Pd (Pd–Te–Pd 58 to 180°). That count leaves out Sb.", "No lower state came from starting with parallel or opposed spins."]}, "run_times": {"relaxation_and_ground_state": ["The learned potential PET-MAD, first guess at the structure, which DFT may not use (12 atoms): 8 s on 4 vCPUs (AMD EPYC).", "r²SCAN single point, 18 runs (12 atoms): from 17 s to 51 s (both of those: 144 k-points, spin-polarised, light settings) on 4 vCPUs (Intel Xeon), summing to 8.7 min.", "r²SCAN single point, 4 runs (24 atoms, 72 k-points, spin-polarised, light settings): 13 to 43 s each on 16 vCPUs, summing to 97 s.", "r²SCAN relaxation (12 atoms, 243 k-points, 6 steps): 18 s on 16 vCPUs (Intel Xeon).", "r²SCAN single point with band energies (12 atoms, 256 k-points, bands at 115 k-points): 10 s on 16 vCPUs (AMD EPYC).", "r²SCAN single point with density of states (12 atoms, 147 k-points, 1,176-point k-mesh for the density of states): 6 s on 16 vCPUs (AMD EPYC).", "r²SCAN+SOC single point with density of states (12 atoms, 147 k-points, 1,176-point k-mesh for the density of states): 58 s on 16 vCPUs (Intel Xeon).", "Together these used 86 vCPU-minutes."]}}